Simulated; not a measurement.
{"formula": "Co2RuTa4Se12", "space_group": "C2/m", "property": "one free layer's structure and bands, and the energy to peel it off the crystal", "method": {"name": "r²SCAN+rVV10", "program": "dft", "known_error": "Layers with moments or a Hubbard U are all but untested against measurement, and in our tests of r²SCAN+rVV10 on others its exfoliation energies lay within the wide scatter of measurements for three crystals and 35% under the one measurement for a fourth, and of gapless layers only graphene has been compared, whose work function it put 0.3 eV too low."}, "notes": ["The layer's values leave out spin–orbit coupling.", "The free layer keeps the order of spins that it has within the crystal, and no other was tried.", "r²SCAN can give a metal moments that the real one lacks, so the layer's may be false, and so may the bands that it has with them.", "The shortest contact between the crystal's layers is Se–Se.", "The layer was relaxed with about 14 Å of vacuum between its images, keeping its symmetry, and wasn't tested for distortions or unstable vibrations. Its cell is converged to about 0.3% by its stress, with any steps made between relaxations in fixed cells.", "The space group and the ground state are the bulk crystal's, as are the sizes of the errors in the later notes, though their warnings about the method hold for the layer too.", "The remaining notes are on the crystal's structure and ground state.", "The magnetic orders were compared without spin–orbit coupling, which is strong on Ru, and can change which is lowest.", "r²SCAN+rVV10 can give a metal moments that are too large, or that the real one lacks, and can choose the wrong order."], "caution": "The crystal's structure or ground state is in some doubt; see the notes after the results.", "values": {"exfoliation_energy_meV_per_Å2": 22.4, "exfoliation_energy_meV_per_atom": 72, "layer_band_gap_eV": 0.0, "layer_states_at_fermi_level_per_eV_per_atom": 0.2, "layer_work_function_eV": 5.28, "layer_magnetic_order": "ferromagnetic", "layer_net_moment_μB_per_formula_unit": 1.18, "layer_thickness_between_outermost_nuclei_Å": 5.21, "layer_strain_when_freed_percent": -0.2, "layer_spacing_in_the_crystal_Å": 6.63, "shortest_contact_between_layers_Å": 3.53}, "structure": {"free_layer": {"layer_group_in_its_standard_setting": "c2/m11", "cell": {"a": 3.368, "b": 18.021, "gamma": 95.36}, "columns": ["element", "x", "y", "height_Å", "moment_within_its_sphere_μB"], "atoms": [["Co", 0.1414, 0.2828, -1.204, 0.03], ["Co", 0.8586, 0.7172, 1.204, 0.03], ["Ru", 0.0, 0.0, 0.0, 0.9], ["Ta", 0.5732, 0.1464, -0.652, 0.0], ["Ta", 0.7032, 0.4064, -0.568, 0.0], ["Ta", 0.2968, 0.5936, 0.568, 0.0], ["Ta", 0.4268, 0.8536, 0.652, 0.0], ["Se", 0.6173, 0.2346, -2.605, 0.0], ["Se", 0.1973, 0.3945, -2.447, 0.0], ["Se", 0.0356, 0.0712, -2.092, 0.01], ["Se", 0.7758, 0.5516, -1.261, 0.0], ["Se", 0.9417, 0.8833, -1.259, 0.02], ["Se", 0.3607, 0.7213, -0.49, 0.0], ["Se", 0.6393, 0.2787, 0.49, 0.0], ["Se", 0.0583, 0.1167, 1.259, 0.02], ["Se", 0.2242, 0.4484, 1.261, 0.0], ["Se", 0.9644, 0.9288, 2.092, 0.01], ["Se", 0.8027, 0.6055, 2.447, 0.0], ["Se", 0.3827, 0.7654, 2.605, 0.0]], "relaxed_in": "r²SCAN+rVV10"}, "bulk_crystal": {"cell": {"a": 13.265, "b": 3.375, "c": 19.212, "beta": 110.72}, "sites": [["Co", "4i", 0.2308, 0, 0.2831], ["Ru", "2a", 0, 0, 0], ["Ta", "4i", 0.255, 0, 0.5947], ["Ta", "4i", 0.3783, 0, 0.8539], ["Se", "4i", 0.0374, 0, 0.8845], ["Se", "4i", 0.1308, 0, 0.4486], ["Se", "4i", 0.194, 0, 0.0722], ["Se", "4i", 0.1869, 0, 0.7638], ["Se", "4i", 0.3811, 0, 0.3955], ["Se", "4i", 0.3998, 0, 0.7222]], "relaxed_in": "r²SCAN+rVV10", "starting_structure": "a calculated one from the Open Quantum Materials Database"}}, "ground_state": {"method": "r²SCAN+rVV10", "program": "dft", "energy_above_hull_meV_per_atom": 44, "magnetic_order": "ferromagnetic", "kind_of_order_is_decided_in_this_method": false}, "notes_on_the_results": {"notes": ["The remaining notes are on the crystal's structure and ground state.", "The magnetic order is undecided, since the lowest states are too close to rank with confidence."]}, "run_times": {"this_property": ["r²SCAN+rVV10 single point, 12 runs (19 atoms, spin-polarised): from 1.9 min (51 k-points, cell with vacuum) to 11 min (510 k-points) on 16 vCPUs, summing to 78 min.", "r²SCAN+rVV10 relaxation in a fixed cell, 4 runs (19 atoms, 51 k-points, spin-polarised, cell with vacuum): from 3.5 min (7 steps) to 5.5 min (5 steps) on 16 vCPUs (Intel Xeon), summing to 18 min.", "r²SCAN+rVV10 single point with band energies (19 atoms, 51 k-points, bands at 88 k-points, spin-polarised, cell with vacuum): 5.3 min on 16 vCPUs (Intel Xeon).", "Together these used 27 vCPU-hours."]}}